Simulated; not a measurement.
{"formula": "Sr4Bi6O19", "space_group": "I23", "property": "Seebeck coefficient against doping and temperature", "of": {"carriers": "holes"}, "method": {"name": "Boltzmann equation at a constant relaxation time, on HSE06's bands with spin–orbit coupling, as our own script fitted them to its levels and r²SCAN's", "program": "The DFT code and BoltzTraP2 26.3.1", "known_error": "In our tests on 16 doped crystals with gaps under 1 eV in r²SCAN, it missed 66 measured coefficients by 20 μV/K in the median, and nine in ten by under 70."}, "notes": ["Each mass is that of one parabolic band with as many holes and the same conductivity or Seebeck coefficient.", "While one sign of carrier conducts, the coefficient depends on how the relaxation time changes with energy, and not on its length. The second set of values has scattering in proportion to the density of states, which in doped crystals missed measurements by more, nearly always falling short, and sometimes had the wrong sign.", "Doping only moves the Fermi level in the static crystal's bands, which is crude at 10²¹ per cm³. Phonon drag and polarons are left out, and whether the crystal can be so doped or so heated isn't calculated."], "caution": "Some of these results are doubtful; see the notes after them.", "values": {"net_doping_per_cm3": [1e+18, 1e+19, 1e+20, 1e+21], "seebeck_coefficient_microvolt_per_K": {"300 K": [814, 615, 416, 212], "600 K": [816, 618, 418, 214], "900 K": [623, 616, 419, 214]}, "seebeck_coefficient_with_scattering_by_density_of_states_microvolt_per_K": {"300 K": [810, 611, 412, 209], "600 K": [813, 616, 417, 213], "900 K": [-1069, null, 412, 214]}, "conductivity_over_relaxation_time_1e18_per_ohm_m_s": {"300 K": [0.00077, 0.0077, 0.076, 0.71], "600 K": [0.00041, 0.0041, 0.041, 0.38], "900 K": [0.00031, 0.0028, 0.027, 0.25]}, "undoped_seebeck_coefficient_microvolt_per_K": {"900 K": -837}, "undoped_seebeck_coefficient_with_scattering_by_density_of_states_microvolt_per_K": {"900 K": -792}, "undoped_conductivity_over_relaxation_time_1e18_per_ohm_m_s": {"900 K": 0.0014}, "undoped_carriers_of_each_sign_per_cm3": {"900 K": 2.1e+16}, "fermi_level_below_the_valence_band_top_eV": {"300 K": [-0.21, -0.15, -0.09, -0.03], "600 K": [-0.46, -0.34, -0.22, -0.09], "900 K": [-0.7, -0.52, -0.34, -0.16]}, "conductivity_mass_in_electron_masses": {"300 K": [37, 37, 37, 40], "600 K": [69, 69, 70, 75], "900 K": [100, 100, 100, 110]}, "seebeck_mass_in_electron_masses": {"300 K": [12, 12, 12, 11], "600 K": [6.1, 6.1, 6.0, 5.4], "900 K": [4.1, 4.1, 4.0, 3.6]}, "highest_power_factor_over_relaxation_time_1e10_W_per_m_K2_s": {"300 K": 3.2, "600 K": 1.7, "900 K": 1.2}, "doping_at_that_power_factor_per_cm3": {"300 K": 1e+21, "600 K": 1e+21, "900 K": 1e+21}, "seebeck_coefficient_at_that_power_factor_microvolt_per_K": {"300 K": 212, "600 K": 214, "900 K": 214}, "gap_of_these_bands_eV": 1.57}, "structure": {"cell": {"a": 9.717}, "sites": [["Sr", "8c", 0.1433, 0.1433, 0.1433], ["Bi", "12e", 0.1665, 0.5, 0], ["O", "2a", 0, 0, 0], ["O", "12d", 0.3574, 0, 0], ["O", "24f", 0.0087, 0.2845, 0.6783]], "relaxed_in": "r²SCAN", "starting_structure": "a calculated one from the Alexandria database"}, "ground_state": {"method": "r²SCAN", "program": "dft", "energy_above_hull_meV_per_atom": 66, "magnetic_order": "none"}, "notes_on_the_results": {"notes": ["The holes are so heavy that they may hop rather than move in bands, which the calculation assumes.", "The bands are r²SCAN's, corrected by a fit to HSE06's own levels at 33 k-points. Near the edges the fit misses a point that is left out of it by about 1 meV, on average.", "The bands have a gap of 1.57 eV, against a gap of 0.75 eV in r²SCAN with spin–orbit coupling.", "Within 0.3 eV of their top, the valence bands have maxima at H (one valley, shared by 2 bands) and at H (one valley, 0.02 eV lower). Valleys with a barrier of under 15 meV between them count as one. Where two bands cross, the interpolation can make the crossing look like a valley.", "The sums count the calculated bands' states within 1.2 eV of the band edges, with BoltzTraP2's limit on the Fermi function's argument (fd._FD_XMAX) set to 60. For the second set, our script finds the mean squared velocity at each energy in bins of 0.005 meV, on up to eight randomly shifted k-meshes.", "BoltzTraP2 interpolated the bands from 33 k-points that symmetry leaves distinct, and misses further points near the edges by about 1 meV. As a check, the sums were repeated with those further points in the interpolation, with other random shifts. That changes the given tables of Seebeck coefficients and conductivities by 7% or less, with a coefficient's size taken as at least 86 μV/K and at most 500. Any that it changes by over 10%, or doesn't give, is null, as is an axis's coefficient wherever its conductivity is. So is any mass or power factor that rests on one, or itself changes by over 10%, or whose best doping isn't settled.", "The undoped crystal's own electrons and holes change the coefficient by 10 μV/K or more up to 10¹⁸ per cm³ at 900 K, and the second set's often at heavier doping and lower temperature too. Those values hang on the gap, and on giving electrons and holes the same relaxation time.", "The undoped values hang on the gap, and the coefficient above all on the assumption that electrons and holes have the same relaxation time. At 900 K they hold only for a perfect crystal, since a real one's defects can outnumber so few carriers. At 300 and 600 K so few carriers cross the gap that they aren't given.", "The highest power factor is sought among the dopings of 10¹⁷ to 10²¹ per cm³ that give the coefficient the carriers' own sign, and leave the Fermi level within 0.5 eV of the gap. At 300, 600 and 900 K it is still rising at one of those limits.", "The remaining notes are on the crystal's structure and ground state.", "At its size, the gap in r²SCAN is typically 20 to 40% too narrow, by our tests, and can be under half the real one."]}, "run_times": {"this_property": ["r²SCAN+SOC single point with band energies, 4 runs (29 atoms, 4×4×4 k-mesh): from 34 s (bands at 3 k-points) to 78 s (bands at 43 k-points) on 16 vCPUs (Intel Xeon), summing to 3.6 min.", "Gaussian-process model of a hybrid's correction to the bands, 3 runs: 1 to 2 s each on 4 vCPUs (AMD EPYC), summing to 5 s.", "HSE06+SOC single point with band energies, 5 runs (29 atoms, 2×2×2 k-mesh, bands at 6 k-points, light settings): 2.6 to 5.2 min each on 32 vCPUs (Intel Xeon), summing to 20 min.", "BoltzTraP2, band interpolation and Boltzmann transport, 2 runs (29 atoms, 22 bands): 24 s (61 irreducible k-points) and 26 s (33 irreducible k-points) on 4 vCPUs (Intel Xeon).", "BoltzTraP2, band interpolation and search for valleys (29 atoms, 22 bands, 33 irreducible k-points): 3 s on 4 vCPUs (AMD EPYC).", "Together these used 12 vCPU-hours."]}}